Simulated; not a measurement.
{"formula": "CeNi2Sb2", "space_group": "P4/nmm", "property": "pair of antisites", "of": {"defect": "Ni and Sb on each other's sites", "charge": 0}, "method": {"name": "r²SCAN supercell, relaxed in a fixed cell", "program": "dft", "known_error": "It wasn't checked against measurement; in our tests larger cells changed it by up to 0.52 eV, and may change it by more where the two atoms aren't neighbours or leave their sites."}, "notes": ["Two nearby atoms of unlike elements, from among Ce, Ni and Sb, were exchanged in an antiferromagnetic supercell of 60 atoms that repeats every 10.0 Å, and all atoms were relaxed in the fixed cell.", "An element's sites are numbered in the order in which the structure lists them.", "The values leave out spin–orbit coupling.", "The remaining notes are on the crystal's structure and ground state.", "r²SCAN leaves the 4f electron of trivalent Ce at the Fermi level, which can make an insulator a metal. A partly filled 4f shell has several states in r²SCAN, and a calculation can end in one that is up to 0.1 eV per atom above the lowest.", "r²SCAN can give a metal moments that are too large, or that the real one lacks, and can choose the wrong order."], "caution": "The crystal's structure or ground state is in some doubt; see the notes after the results.", "values": {"energy_to_exchange_two_nearby_atoms_eV": 2.94}, "structure": {"origin_choice": 2, "cell": {"a": 4.48, "c": 9.905}, "sites": [["Ce", "2c", 0.25, 0.25, 0.2387], ["Ni", "2a", 0.75, 0.25, 0], ["Ni", "2c", 0.25, 0.25, 0.6206], ["Sb", "2b", 0.75, 0.25, 0.5], ["Sb", "2c", 0.25, 0.25, 0.8733]], "relaxed_in": "r²SCAN", "starting_structure": "a calculated one from the Materials Project"}, "ground_state": {"method": "r²SCAN", "program": "dft", "energy_above_hull_meV_per_atom": 0, "magnetic_order": "antiferromagnetic", "kind_of_order_is_decided_in_this_method": false}, "notes_on_the_results": {"notes": ["The cheapest pair that stays exchanged is Ni1–Sb1 (4.92 Å), whose exchange takes 2.94 eV.", "The mean distance to the atoms that were nearest to each site goes from 2.57 to 2.95 Å with Sb on Ni1's site (4 Sb, which end at 2.83 to 3.05 Å) and from 2.54 to 2.51 Å with Ni on Sb1's site (4 Ni). The distances that shorten by 0.4 Å or more, to under 3.6 Å, are 2 Ni–Sb from 3.17 to 2.71 Å and 1 Ni–Ni from 3.17 to 2.76 Å.", "It has a net moment of 0.39 μB.", "One Ce lies 7.1 Å away, about as far as the supercell reaches, yet its bond to one Ni, which is 4.5 Å from the defect, goes from 3.10 to 2.98 Å. So the distortion may be that of the defect and its copies together, and a lone one's may differ. A learned potential (PET-OMat) gave DFT its first guesses. It finds the crystal itself ready to distort, which may be its own error, so it didn't look for other minima, and one may be lower. Also relaxed: Ni1–Sb1 (4.98 Å), 0.02 eV higher; Ce–Sb1 (3.45 Å), 0.17 eV higher; Ce–Sb1 (3.40 Å), 0.21 eV higher; Ce–Ni2 (3.78 Å), 0.65 eV higher; Ni2–Sb1 (5.17 Å), 0.72 eV higher; Ni2–Sb1 (5.13 Å), 0.87 eV higher; Ce–Ni1 (5.53 Å), 1.44 eV higher; Ni1–Sb2 (5.15 Å), 1.67 eV higher; Ni1–Sb2 (5.18 Å), 1.88 eV higher. Part of that comparison is only on the relaxation's coarser k-points. The calculation didn't finish for Ce–Ni1 (3.27 Å) and Ce–Ni2 (3.46 Å), which might be lower. Ni1–Sb2 (2.56 Å), Ce–Ni1 (3.24 Å), Ni2–Sb2 (2.50 Å) and Ni2–Sb1 (2.54 Å) don't count, since on relaxing one of the two atoms goes back to its own site. But the exchange of Ni1–Sb2 (2.56 Å) then leaves another defect, with an atom of Ni 2.5 Å from the nearest Ni site. That takes only about 0.8 eV, on the relaxation's k-points and with no further check, so the crystal may disorder more easily than its swap suggests. Further pairs were relaxed only with that potential, which puts Ce–Sb2 (3.36 Å), Ni2–Sb2 (5.83 Å), Ni2–Sb2 (5.15 Å) and 3 more higher, though it can misrank them.", "The remaining notes are on the crystal's structure and ground state.", "The magnetic order is undecided, since the lowest states are too close to rank with confidence.", "In its magnetic order, a distortion strains the crystal by up to 0.5% and shifts atoms by up to 0.02 Å, which is averaged out in the structure that is given."]}, "run_times": {"this_property": ["The learned potential PET-OMat, relaxations of a supercell with an antisite pair, 2 runs (60 atoms): 82 s (13 defect positions) and 1.8 min (9 defect positions) on 16 vCPUs.", "r²SCAN relaxation in a fixed cell, 20 runs (60 atoms, 18 k-points, spin-polarised): from 3.1 min (2 steps) to 42 min (34 steps) on 16 vCPUs, summing to 4.9 h.", "r²SCAN single point, 29 runs (spin-polarised): from 23 s (20 atoms, 54 k-points) to 13 min (60 atoms, 18 k-points) on 16 vCPUs, summing to 3.1 h.", "r²SCAN single point, 6 runs (60 atoms, 144 k-points, spin-polarised): 15 to 35 min each on 32 vCPUs (Intel Xeon), summing to 2.3 h.", "r²SCAN relaxation in a fixed cell, with its SCF unconverged, 3 runs (60 atoms, 18 k-points, spin-polarised): from 59 min to 8.1 h (24 steps) on 16 vCPUs (AMD EPYC), summing to 10 h.", "r²SCAN relaxation in a fixed cell, out of memory, 2 runs (60 atoms, 18 k-points, spin-polarised): 2 to 3 s each on 32 vCPUs.", "r²SCAN relaxation in a fixed cell, unfinished (60 atoms, 18 k-points, spin-polarised): 5.0 h on 16 vCPUs (Intel Xeon).", "Together these used 446 vCPU-hours.", "Its runs, timed or not, include those on the perfect crystal."]}}